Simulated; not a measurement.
{"formula": "CrMn2Pt9", "space_group": "P4/mmm", "property": "magnetic ground state among collinear orders", "method": {"name": "r²SCAN", "program": "dft", "known_error": "On metals of V to Ni other than oxides and halides in our tests, it told rightly whether a magnet has a net moment or is an antiferromagnet in 82 of 96, made strong magnets' net moments 14% too large on average, and gave moments to 13 of 22 that have no magnetic order. Its competing phases and elements may have used any of our builds. Put on one zero, their energies agreed within 0.13 meV per atom in nine of ten, but about one magnetic run in fifty ended in another state."}, "notes": ["The moments are spins alone, and a site's is that within a sphere whose radius is about 0.4 of its atom's shortest bond.", "A label such as Pt1 counts that element's sites, in the structure's order.", "The values with spin–orbit coupling rest on a further run, with no atom moved and the spins started along c. All the others leave it out.", "r²SCAN puts the magnetic metals Cr, Fe and Co too low in energy beside many of their compounds, so one that has been made can seem unstable, most of all where that element is among its competing phases.", "Plain r²SCAN's moments in the antiferromagnetic metals that we tested were about right where the measured ones are large, but 1 to 2 μB too high where those are about 2 μB or less. Plain r²SCAN also gives moments, small or large, to many metals that have no magnetic order."], "caution": "Some of these results are doubtful; see the notes after them.", "structure": {"cell": {"a": 3.904, "c": 11.712}, "sites": [["Cr", "1a", 0, 0, 0], ["Mn", "2g", 0, 0, 0.3332], ["Pt", "1c", 0.5, 0.5, 0], ["Pt", "2e", 0, 0.5, 0.5], ["Pt", "2h", 0.5, 0.5, 0.3328], ["Pt", "4i", 0, 0.5, 0.1647]], "relaxed_in": "r²SCAN", "starting_structure": "a calculated one from the Alexandria database"}, "values": {"magnetic_order": "antiferromagnetic", "kind_of_order_is_decided_in_this_method": false, "net_moment_μB_per_formula_unit": 0.0, "site_moments_μB": {"Cr": [3.0, -3.0], "Mn": [4.1, -4.1], "Pt1": [0.15, -0.15], "Pt3": [0.14, -0.14], "Pt4": [0.11, -0.11]}, "with_spin_orbit": {"sizes_of_spin_moments_μB": {"Cr": 2.99, "Mn": 4.08}}, "without_it_on_the_same_k_points": {"sizes_of_spin_moments_μB": {"Cr": 2.99, "Mn": 4.1}}, "list_of_orders": [{"order": "the ground state's order (spins opposed in none of the Cr–Mn pairs at 3.90 Å, none of the Cr–Cr pairs at 3.90 Å, 1/5 of the Mn–Mn pairs at 3.90 Å and none of the Cr–Cr pairs at 5.52 Å)", "energy_meV_per_magnetic_atom": -4.1}, {"order": "parallel spins", "energy_meV_per_magnetic_atom": 0}, {"order": "spins opposed in none of the Cr–Mn pairs at 3.90 Å, half of the Cr–Cr pairs at 3.90 Å, 2/5 of the Mn–Mn pairs at 3.90 Å and half of the Cr–Cr pairs at 5.52 Å", "energy_meV_per_magnetic_atom": 13.8}, {"order": "spins opposed in all of the Cr–Mn pairs at 3.90 Å, half of the Cr–Cr pairs at 3.90 Å, 3/5 of the Mn–Mn pairs at 3.90 Å and all of the Cr–Cr pairs at 5.52 Å", "energy_meV_per_magnetic_atom": 16.2}, {"order": "Cr opposed to Mn (spins opposed in all of the Cr–Mn pairs at 3.90 Å, none of the Cr–Cr pairs at 3.90 Å, none of the Mn–Mn pairs at 3.90 Å and none of the Cr–Cr pairs at 5.52 Å)", "energy_meV_per_magnetic_atom": 20}]}, "ground_state": {"method": "r²SCAN", "program": "dft", "energy_above_hull_meV_per_atom": 3}, "notes_on_the_results": {"notes": ["By their coarse meshes of k-points, the list's energies can be several meV off.", "The magnetic order is undecided, since the lowest states are too close to rank with confidence. One of them has a net moment of 12.3 μB per formula unit, and the values are for another. Spins are opposed in 1/5 of the Mn–Mn pairs at 3.90 Å and in none of the Cr–Mn pairs at 5.52 Å. The spins form (001) layers 3.9 Å apart, three up and three down.", "This is the lowest state found from 14 collinear starts. The list's distances and energies, per Cr or Mn atom, are from rougher runs with fewer k-points, on the structure relaxed from parallel spins. With the full k-points, and relaxed only where that promised a gain, this state lies 0.7 meV per Cr or Mn atom below parallel spins. Relaxing this order promised next to no gain, so its structure is the one to which the parallel start relaxed. The list leaves out further states, from +16.7 up."]}}